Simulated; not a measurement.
{"formula": "Sr2Pd6InSi", "space_group": "C2/m", "property": "relaxed structure and formation energy", "method": {"name": "r²SCAN", "program": "dft", "known_error": "On alloys and other crystals with few anions or none in our tests, it missed measured formation enthalpies by 0.05 eV per atom and volumes by 1.5% on average. Its competing phases and elements may have used any of our builds. Put on one zero, their energies agreed within 0.13 meV per atom in nine of ten, but about one magnetic run in fifty ended in another state."}, "notes": ["A learned potential took the relaxation's first steps, and DFT finished it. No distortion of lower symmetry was looked for, except any that an order of spins or orbitals brings, so the crystal may be unstable against one.", "The hull is built from a list of measured and predicted phases of these elements, in the same method. Most of those were relaxed by a learned potential and then loosely by DFT, which in a few left the potential's cell as it was.", "In our tests the cohesive energies of 22 transition metals missed by 0.4 eV per atom on average, and a compound carries its elements' errors in proportion.", "The states at the Fermi level are averaged over about 0.1 eV.", "A label such as Pd1 counts that element's sites, in the structure's order.", "Our list of phases has no other structure of this formula, so none was compared."], "structure": {"cell": {"a": 11.717, "b": 5.694, "c": 8.242, "beta": 128.44}, "sites": [["Sr", "4i", 0.2562, 0, 0.7927], ["Pd", "4i", 0.2537, 0, 0.385], ["Pd", "8j", 0.0199, 0.2456, 0.2937], ["In", "2a", 0, 0, 0], ["Si", "2d", 0, 0.5, 0.5]], "relaxed_in": "r²SCAN", "before_relaxation": {"source": "a calculated one from the Alexandria database", "space_group": "C2/m", "cell": {"a": 11.77, "b": 5.778, "c": 8.286, "beta": 128.34}, "sites": [["Sr", "4i", 0.2581, 0, 0.7911], ["Pd", "4i", 0.2539, 0, 0.3868], ["Pd", "8j", 0.0171, 0.2442, 0.2929], ["In", "2a", 0, 0, 0], ["Si", "2d", 0, 0.5, 0.5]]}}, "values": {"formation_energy_eV_per_atom": -0.644, "energy_above_hull_meV_per_atom": 84, "cohesive_energy_eV_per_atom": 4.17, "band_gap_eV": 0.0, "states_at_fermi_level_per_eV_per_atom": 0.31, "unenhanced_sommerfeld_coefficient_mJ_per_K2_per_mol_of_atoms": 0.73, "density_g_per_cm3": 7.38, "volume_Å3_per_atom": 21.53, "magnetic_order": "none", "dimensions_of_bonding": 3, "is_polar": false, "nearest_neighbours_Å": {"Pd–Si": 2.35, "Pd–In": 2.68, "Sr–Pd": 3.17}, "neighbours": {"Sr": "11 Pd at 3.17 to 3.58 Å and 2 In at 3.62 Å", "Pd1": "1 Si at 2.41 Å, 1 In at 2.68 Å, 4 Pd (2 at 2.72 and 2 at 2.73 Å) and 3 Sr (2 at 3.17 and 1 at 3.34 Å)", "Pd2": "1 Si at 2.35 Å, 1 In at 2.68 Å, 4 Pd at 2.72 to 2.90 Å and 4 Sr at 3.17 to 3.58 Å", "In": "6 Pd at 2.68 Å and 4 Sr at 3.62 Å", "Si": "6 Pd (4 at 2.35 and 2 at 2.41 Å)"}, "shortest_distances_of_other_pairs_Å": {"Sr–Si": 3.73}, "lowest_mixture_of_other_formulas": [{"formula": "Sr2Pd6Si", "space_group": "R-3m", "share_of_atoms": 0.45, "formation_energy_eV_per_atom": -0.707, "structure_is_by_analogy": true}, {"formula": "SrPd3In2", "space_group": "P6mm", "share_of_atoms": 0.3, "formation_energy_eV_per_atom": -0.719, "structure_is_from": "our own calculations"}, {"formula": "SrPd3Si", "space_group": "P4mm", "share_of_atoms": 0.25, "formation_energy_eV_per_atom": -0.775, "structure_is_by_analogy": true}], "energy_above_that_mixture_meV_per_atom": 84}, "notes_on_the_results": {"notes": ["The formation energy is relative to fcc Sr (ferromagnetic in r²SCAN, unlike the real metal; the moments lower that metal by about 8 meV per Sr atom), fcc Pd (ferromagnetic in r²SCAN, unlike the real metal; the moments lower that metal by about 10 meV per Pd atom), tetragonal In and diamond Si.", "No lower state came from starting with parallel spins."]}, "run_times": {"relaxation_and_ground_state": ["The learned potential PET-MAD, first guess at the structure, which DFT may not use (10 atoms): 12 s on 4 vCPUs (AMD EPYC).", "r²SCAN single point, 2 runs (10 atoms): 15 s (144 k-points, light settings) and 17 s (45 k-points, spin-polarised) on 4 vCPUs (AMD EPYC).", "r²SCAN single point, 3 runs (10 atoms): from 8 s (144 k-points, spin-polarised, light settings) to 14 s (420 k-points) on 16 vCPUs (AMD EPYC), summing to 33 s.", "r²SCAN relaxation (10 atoms, 200 k-points, 6 steps): 20 s on 16 vCPUs (AMD EPYC).", "r²SCAN single point with band energies (10 atoms, 240 k-points, bands at 300 k-points): 24 s on 16 vCPUs (AMD EPYC).", "Together these used 23 vCPU-minutes."]}}